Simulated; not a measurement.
{"title": "SnH₃* + H* → SnH₂* + H₂(g), at the two atoms of one dimer (Ge–SnH₃ and Ge–H) on otherwise H-covered Ge(001)-2×1", "sort": "elimination from an adsorbed fragment", "process": "epitaxy on Ge from the vapour, or its doping, pretreatment or contamination", "equation": "SnH₃* + H* → SnH₂* + H₂(g)", "surface": "H-covered Ge(001)-2×1: rows of dimers, eight to a cell. Each dangling bond bears H, except at the reacting site. The site is the two atoms of one dimer (Ge and Ge), of which the first bears SnH₃ and the second H. In the equation, * marks a group on the surface.", "series": [{"series": "elimination from an adsorbed fragment, as the reaction changes (crystal: Ge; face: (001)-2×1; cover of the other sites: H; site: the two atoms of one dimer)", "what_changes": "the reaction", "here": "SnH₃* + H* → SnH₂* + H₂(g), at the two atoms of one dimer (Ge–SnH₃ and Ge–H)"}, {"series": "elimination from an adsorbed fragment, as the crystal changes (reaction: SnH₃* + H* → SnH₂* + H₂(g); face: (001)-2×1; cover of the other sites: H; site: the two atoms of one dimer)", "what_changes": "the crystal", "here": "Ge, at the two atoms of one dimer (Ge–SnH₃ and Ge–H)"}, {"series": "elimination from an adsorbed fragment, as the face changes (reaction: SnH₃* + H* → SnH₂* + H₂(g); crystal: Ge; cover of the other sites: H)", "what_changes": "the face", "here": "(001)-2×1, at the two atoms of one dimer (Ge–SnH₃ and Ge–H)"}, {"series": "elimination from an adsorbed fragment, as the site changes (reaction: SnH₃* + H* → SnH₂* + H₂(g); crystal: Ge; face: (001)-2×1; cover of the other sites: H)", "what_changes": "the site", "here": "at the two atoms of one dimer (Ge–SnH₃ and Ge–H)"}], "method": {"slab": "The slab has 7 atomic layers, and was built at the bulk's r²SCAN+rVV10 lattice constants. Its lowest two layers are held, as is the underside's ending of H. The top's reconstruction and cover were chosen, and weren't tested against others. For this record DFT relaxed all but the 64 held atoms of the slab's 163 (SnGe₁₁₂H₅₀), in a periodic cell of 16.00 by 16.00 Å at 90° (2.56 nm²) that is 25 Å high.", "dft": "Plane-wave PAW DFT in our DFT code, with a cutoff of 510 eV (around which the plane waves fade out), the single k-point (0.25, 0.25), Gaussian smearing of 0.02 eV and a dipole correction. Each gas is one molecule in a box, at the same cutoff. Structures were converged on r²SCAN+rVV10's own forces, to 0.03 eV/Å unless a doubt says otherwise, by our optimiser, in which a learned potential only chooses the next point. Each energy is then a single point with a search for lower electronic states, magnetic ones included. The values in HSE06-D3(BJ), rev-vdW-DF2 and RPBE are such single points on r²SCAN+rVV10's structures, and not those methods' own minima or saddles. RPBE has no dispersion term, so can put a state that dispersion binds, as it does a large adsorbed molecule, far too high.", "search": "Paths were searched with the potential PET-MAD (PET-MAD-S 1.6, learned from r²SCAN without spin), with D3(BJ) added. From 6 choices of reacting atoms it relaxed 123 poses with the bonds half made, tried to climb from 6 of them to saddles, and drove the bonds from 10 other starts, and found 8 paths, repeats included. The choices were of these sorts: the group's H leaves with the other site's H; the group's H leaves with the other site's H, and its Sn atom bonds to that site. One of the lowest paths was then tried in DFT. Each saddle has a negative curvature in DFT, and was followed down on both sides. A lower path, or another reaction altogether, may exist.", "clusters": "A value “on a cluster” is the slab's in HSE06-D3(BJ), plus the named method's less HSE06-D3(BJ)'s on H12Ge4Sn, which is cut from each structure around the reacting atoms, with H on its 8 cut bonds. A gas is its own cluster. Those runs are our DFT code's, all-electron and scalar-relativistic, with the functionals in x2c-TZVPPall with added diffuse functions, and with no counterpoise correction. CCSD(T) is on restricted Hartree–Fock orbitals, with a frozen core and frozen natural orbitals, in x2c-TZVPPall, and MP2 adds the step to x2c-QZVPPall with diffuse functions, without extrapolating. Whatever the cluster leaves out, such as most of a molecule's binding by dispersion, stays the hybrid's. As a test of the cut, the change from r²SCAN+rVV10 to HSE06-D3(BJ) in the barrier differs by 0.04 eV between cluster and slab, or 3% of that value.", "zero_point_terms": "They are harmonic, from the vibrations of 9 atoms at and around the reacting bonds, with all the others held. Each is for r²SCAN+rVV10's own states, and needn't suit a method whose value is between others.", "warnings": "The optimiser's points go through the program's interface for dynamics, which can warn of a trajectory's energy whenever the search jumps to an unrelated structure. A real change of electronic state at a given structure shows against its single point, and is then listed as a doubt."}, "known_errors": ["This sort of step hasn't been checked against measurements. Where 17 of our saddles' energies from the gas were set against experiments, mostly for small molecules on silicon and metals, r²SCAN+rVV10 was off by 0.38 eV on average (70% of their mean size), and too low in 16. On the same structures the error was 0.30 eV (55%) in rev-vdW-DF2, 0.28 eV (51%) in RPBE.", "In 94 random steps of this kind, a second search with two to four times the tries found a path more than 0.1 eV lower, or one with no barrier, in 6, where barriers averaged 1.0 eV. Six slower ones hadn't ended, and neither search can find a mechanism that wasn't among its routes.", "On our structures, mostly of non-metals, VASP's single points repeated 133 of r²SCAN+rVV10's barriers to 0.008 eV on average (1% of their mean size), and 159 reaction energies to 0.012 eV (1%). A finer k-mesh moved such values by under 0.01 eV on average (under 1%), and by 0.17 eV at most.", "Energies are electronic ones, extrapolated to no smearing, with no zero-point, thermal or entropy terms and no spin–orbit coupling. They hold for this slab and coverage, and the slab's size wasn't varied for this case."], "doubts": ["Some of these results are doubtful; see the notes after them."], "reacting_bonds": {"site_and_mechanism": "the group's H leaves with the other site's H", "bonds_to_form": ["H161–H159"], "bonds_to_break": ["Sn160–H161", "Ge12–H159"]}, "outcome": "One saddle was found on the path.", "values": [{"quantity": "barrier", "definition": "The energy of the saddle less that of the surface before the step.", "eV": {"r²SCAN+rVV10": 1.64, "CCSD(T) on a cluster": 1.76, "HSE06-D3(BJ)": 1.61, "rev-vdW-DF2": 1.27, "RPBE": 1.32, "ωB97M-V on a cluster": 1.8}, "agreement": "The slab's 3 methods with dispersion span 0.37 eV, or 23% of r²SCAN+rVV10's value.", "zero_point_term_to_add_eV": {"r²SCAN+rVV10": -0.05}}, {"quantity": "reverse barrier", "definition": "The energy of the saddle less that of the path's end.", "eV": {"r²SCAN+rVV10": 0.09, "CCSD(T) on a cluster": 0.17, "HSE06-D3(BJ)": 0.08, "rev-vdW-DF2": 0.15, "RPBE": 0.08, "ωB97M-V on a cluster": 0.2}, "agreement": "The slab's 3 methods with dispersion span 0.07 eV.", "zero_point_term_to_add_eV": {"r²SCAN+rVV10": 0.03}}, {"quantity": "reaction energy", "definition": "The energy of the products apart less that of the surface before the step. It's negative where the step releases energy. The surface after was relaxed from this path's end, and may not be in its lowest form.", "eV": {"r²SCAN+rVV10": 1.61, "CCSD(T) on a cluster": 1.68, "HSE06-D3(BJ)": 1.62, "rev-vdW-DF2": 1.17, "RPBE": 1.31, "ωB97M-V on a cluster": 1.73}, "agreement": "The slab's 3 methods with dispersion agree on the sign, and span 0.45 eV, or 28% of r²SCAN+rVV10's value. RPBE, without dispersion, has the same sign as r²SCAN+rVV10.", "zero_point_term_to_add_eV": {"r²SCAN+rVV10": -0.14}}, {"quantity": "reaction energy to the lowest product found", "definition": "The same equation's energy, to the lowest product of a separate search over sites and conformers, which a learned potential proposed and DFT relaxed. No path to that product was calculated. This case's series take this value. Its route or site, before it relaxed: the group's H leaves with the other site's H, and its Sn atom bonds to that site. In it Ge12 is bonded to Ge28, Ge24, Ge11 and Sn160; Sn160 is bonded to H162, H161, Ge11 and Ge12.", "eV": {"r²SCAN+rVV10": 0.81, "HSE06-D3(BJ)": 0.9, "rev-vdW-DF2": 0.68, "RPBE": 0.64}, "agreement": "The slab's 3 methods with dispersion agree on the sign, and span 0.22 eV, or 27% of r²SCAN+rVV10's value. RPBE, without dispersion, has the same sign as r²SCAN+rVV10."}, {"quantity": "reaction energy before anything leaves", "definition": "The energy of the path's end less that of the surface before the step.", "eV": {"r²SCAN+rVV10": 1.55, "CCSD(T) on a cluster": 1.59, "HSE06-D3(BJ)": 1.53, "rev-vdW-DF2": 1.13, "RPBE": 1.25, "ωB97M-V on a cluster": 1.6}, "agreement": "The slab's 3 methods with dispersion agree on the sign, and span 0.42 eV, or 27% of r²SCAN+rVV10's value. RPBE, without dispersion, has the same sign as r²SCAN+rVV10.", "zero_point_term_to_add_eV": {"r²SCAN+rVV10": -0.08}}, {"quantity": "desorption energy of what leaves", "definition": "The energy of the products apart less that of the path's end. It includes the surface's relaxation afterwards, and no barrier to it was searched for.", "eV": {"r²SCAN+rVV10": 0.06, "CCSD(T) on a cluster": 0.09, "HSE06-D3(BJ)": 0.09, "rev-vdW-DF2": 0.04, "RPBE": 0.06, "ωB97M-V on a cluster": 0.13}, "agreement": "The slab's 3 methods with dispersion agree on the sign, and span 0.05 eV. RPBE, without dispersion, has the same sign as r²SCAN+rVV10.", "zero_point_term_to_add_eV": {"r²SCAN+rVV10": -0.06}}], "rate_constants": {"about": "log₁₀ of rates in s⁻¹ over one saddle at one site, by harmonic transition-state theory. Each takes its method's energies, and r²SCAN+rVV10's quantum vibrations of the atoms that the zero-point terms cover, with those under 50 cm⁻¹ raised to that. The spread is that of the methods with dispersion. It isn't the whole error, since tunnelling, other paths, anharmonic motion and the other atoms' entropy are left out. None is given where a barrier is too low for the theory, or from a molecule that the method binds by under 3kT. They haven't been checked against measurements, and aren't rates of growth or etching.", "tables": [{"of": "From the surface before the step over the saddle.", "rates": [{"celsius": 300, "log10_per_second": {"r²SCAN+rVV10": -0.7, "CCSD(T) on a cluster": -1.8, "HSE06-D3(BJ)": -0.5, "rev-vdW-DF2": 2.5, "RPBE": 2.1, "ωB97M-V on a cluster": -2.1}, "spread_in_decades": 4.6}, {"celsius": 400, "log10_per_second": {"r²SCAN+rVV10": 1.5, "CCSD(T) on a cluster": 0.5, "HSE06-D3(BJ)": 1.7, "rev-vdW-DF2": 4.2, "RPBE": 3.8, "ωB97M-V on a cluster": 0.2}, "spread_in_decades": 4.0}, {"celsius": 500, "log10_per_second": {"r²SCAN+rVV10": 3.1, "CCSD(T) on a cluster": 2.3, "HSE06-D3(BJ)": 3.2, "rev-vdW-DF2": 5.4, "RPBE": 5.1, "ωB97M-V on a cluster": 2.0}, "spread_in_decades": 3.4}]}]}, "states": {"about": "All of these are r²SCAN+rVV10's, unless a key names another method. An atom's number is its place in the cell, and a bonded neighbour is any atom within about 1.3 times the sum of the covalent radii, which at a saddle can be a mere contact. Energies count from the surface before the step, with any arriving gas far away. An imaginary wavenumber is from DFT's curvature along a direction that the optimiser's model gave, so its size is a lower limit. Stiff vibrations are the harmonic ones above 1300 cm⁻¹, of the atoms around the reacting bonds alone. Bader's charges are left out where their basins were doubtful, and on a slab with covalent bonds between like atoms, where their signs can mislead. Löwdin's are on another scale, and are too positive by the electrons that their orbitals miss, as their mean shows. A slab's gap and edges are those of the whole thin slab at its k-points, surface states and underside included, so they aren't the material's own. Those points omit Γ, so they can overstate even the slab's gap, and serve only to compare states. Where a molecule has no bound empty level, its LUMO is a state of its box. The dipole is the whole cell's, and is positive where its positive end is on top.", "in_order": [{"state": "the surface before the step", "is": "a minimum", "energy_eV": 0.0, "lengths_Å": {"H161–H159": 5.69, "Sn160–H161": 1.71, "Ge12–H159": 1.54}, "stiff_vibrations_per_cm": [1900, 1913, 1914, 2041], "bonded_neighbours_Å": {"Ge12": "H159 1.54, Ge28 2.45, Ge24 2.45, Ge11 2.50", "H159": "Ge12 1.54", "Sn160": "H162 1.71, H163 1.71, H161 1.71, Ge11 2.60", "H161": "Sn160 1.71"}, "loewdin_charges_e": {"Ge12": 0.1, "H159": -0.02, "Sn160": 0.5, "H161": -0.1, "mean of all atoms": 0.03}, "gap_eV": {"r²SCAN+rVV10": 1.78, "HSE06-D3(BJ)": 2.17}, "band_edges_from_the_vacuum_eV": {"r²SCAN+rVV10": {"highest_filled": -5.13, "lowest_empty": -3.35}, "HSE06-D3(BJ)": {"highest_filled": -5.3, "lowest_empty": -3.14}}, "dipole_e_Å": 0.18}, {"state": "the path's start", "is": "a minimum", "energy_eV": 0.0, "lengths_Å": {"H161–H159": 3.69, "Sn160–H161": 1.71, "Ge12–H159": 1.54}}, {"state": "the saddle", "is": "a saddle", "energy_eV": 1.64, "lengths_Å": {"H161–H159": 0.78, "Sn160–H161": 2.33, "Ge12–H159": 2.53}, "angles_deg": {"Sn160–H161–H159": 99, "Ge12–H159–H161": 167}, "imaginary_wavenumber_per_cm": 192, "stiff_vibrations_per_cm": [1857, 1878, 3656], "bonded_neighbours_Å": {"Ge12": "Ge24 2.51, Ge28 2.51, Ge11 2.61", "H159": "H161 0.78", "Sn160": "H163 1.72, H162 1.72, Ge11 2.58", "H161": "H159 0.78"}, "loewdin_charges_e": {"Ge12": -0.14, "H159": 0.09, "Sn160": 0.65, "H161": 0.02, "mean of all atoms": 0.03}, "gap_eV": {"r²SCAN+rVV10": 1.09, "HSE06-D3(BJ)": 1.45}, "dipole_e_Å": 0.55}, {"state": "the path's end", "is": "a minimum", "energy_eV": 1.55, "lengths_Å": {"H161–H159": 0.75, "Sn160–H161": 2.95, "Ge12–H159": 4.92}, "stiff_vibrations_per_cm": [1842, 1866, 4346], "bonded_neighbours_Å": {"Ge12": "Ge28 2.53, Ge24 2.53, Ge11 2.61", "H159": "H161 0.75", "Sn160": "H162 1.72, H163 1.73, Ge11 2.56", "H161": "H159 0.75"}, "loewdin_charges_e": {"Ge12": -0.08, "H159": 0.05, "Sn160": 0.59, "H161": 0.06, "mean of all atoms": 0.03}, "gap_eV": {"r²SCAN+rVV10": 0.95, "HSE06-D3(BJ)": 1.28}, "dipole_e_Å": 0.5}, {"state": "the surface after the step", "is": "a minimum", "stiff_vibrations_per_cm": [1818, 1847], "bonded_neighbours_Å": {"Ge12": "Ge24 2.52, Ge28 2.52, Ge11 2.56", "Sn160": "H163 1.73, H162 1.73, Ge11 2.55"}, "loewdin_charges_e": {"Ge12": -0.08, "Sn160": 0.53, "mean of all atoms": 0.03}, "gap_eV": {"r²SCAN+rVV10": 0.93, "HSE06-D3(BJ)": 1.26}, "band_edges_from_the_vacuum_eV": {"r²SCAN+rVV10": {"highest_filled": -4.96, "lowest_empty": -4.03}, "HSE06-D3(BJ)": {"highest_filled": -5.1, "lowest_empty": -3.85}}, "dipole_e_Å": 0.32}, {"state": "the leaving gas", "is": "a molecule of H₂", "lengths_Å": {"H161–H159": 0.74}, "stiff_vibrations_per_cm": [4428], "bonded_neighbours_Å": {"H159": "H161 0.74", "H161": "H159 0.74"}, "loewdin_charges_e": {"H159": 0.04, "H161": 0.04, "mean of all atoms": 0.04}, "homo_lumo_gap_eV": {"r²SCAN+rVV10": 10.91, "HSE06-D3(BJ)": 11.49}}]}, "structures": {"about": "Positions in Å of the reacting groups and the atoms that hold them, with the vacuum along +z. The slab is periodic in its plane, so two bonded atoms may be printed a cell apart. The minima and saddles are r²SCAN+rVV10's.", "the path's start": "Ge11 8.73 8.00 15.35; Ge12 11.23 8.00 15.34; Ge24 11.88 6.00 14.08; Ge28 11.88 10.00 14.08; H159 11.76 8.00 16.78; Sn160 7.64 8.01 17.72; H161 8.80 7.99 18.98; H162 6.66 9.40 17.88; H163 6.64 6.62 17.87", "the saddle": "Ge11 8.82 8.01 15.17; Ge12 11.38 8.00 15.72; Ge24 11.87 6.11 14.14; Ge28 11.87 9.89 14.14; H159 10.33 8.16 18.01; Sn160 7.80 8.04 17.54; H161 9.85 8.22 18.62; H162 7.27 9.40 18.46; H163 7.54 6.67 18.56", "the path's end": "Ge11 8.94 8.00 15.22; Ge12 11.48 8.00 15.79; Ge24 11.87 6.12 14.14; Ge28 11.87 9.88 14.14; H159 8.26 8.08 19.51; Sn160 7.03 8.01 16.92; H161 7.58 8.10 19.82; H162 6.10 9.39 17.38; H163 6.10 6.63 17.41"}, "notes_on_the_results": {"doubts": ["On this path the group's Sn atom doesn't bond to the site that has lost its H. So the path's reaction energy, and any reverse barrier, are those of a form that lies well above the lowest product."]}, "run_times": ["relaxations with the learned potential PET-MAD and D3(BJ) (163 atoms): 50 s on 8 vCPUs (AMD EPYC).", "search for the step's paths with the learned potential PET-MAD and D3(BJ) (163 atoms): 1,886 s on 16 vCPUs (AMD EPYC).", "r²SCAN+rVV10 relaxation in our DFT code, with the learned potential PET-MAD choosing the steps, 3 runs (161 to 163 atoms): 113 to 226 s each on 16 vCPUs (AMD EPYC).", "r²SCAN+rVV10 single point in our DFT code, with a search for lower electronic states, 7 runs (161 to 163 atoms): 216 to 2,660 s each on 16 vCPUs (AMD EPYC, Intel Xeon, Intel Xeon 6975P-C).", "r²SCAN+rVV10 search for saddles and their ends in our DFT code, with the learned potential PET-MAD choosing the steps (163 atoms): 1,344 s on 16 vCPUs (AMD EPYC).", "r²SCAN+rVV10 relaxation of a molecule in our DFT code, with the learned potential PET-MAD choosing the steps (2 atoms): 14 s on 8 vCPUs (AMD EPYC).", "r²SCAN+rVV10 single point of a molecule in our DFT code, with a search for lower electronic states (2 atoms): 28 s on 8 vCPUs (AMD EPYC 9755).", "rev-vdW-DF2 single point of a molecule in our DFT code, with a search for lower electronic states (2 atoms): 19 s on 8 vCPUs (AMD EPYC 9755).", "RPBE single point of a molecule in our DFT code, with a search for lower electronic states (2 atoms): 11 s on 8 vCPUs (AMD EPYC 9755).", "HSE06-D3(BJ) single point of a molecule in our DFT code, with a search for lower electronic states (2 atoms): 11 s on 8 vCPUs (AMD EPYC 9755).", "rev-vdW-DF2 single point in our DFT code, with a search for lower electronic states, 2 runs (161 to 163 atoms): 232 to 234 s each on 16 vCPUs (AMD EPYC, Intel Xeon 6975P-C).", "RPBE single point in our DFT code, with a search for lower electronic states, 2 runs (161 to 163 atoms): 174 to 255 s each on 16 vCPUs (AMD EPYC).", "HSE06-D3(BJ) single point in our DFT code, with a search for lower electronic states (163 atoms): 39 s on one H200.", "rev-vdW-DF2 single points on 3 structures in our DFT code, with a search for lower electronic states (163 atoms): 805 s on 16 vCPUs (Intel Xeon 6975P-C).", "RPBE single points on 3 structures in our DFT code, with a search for lower electronic states (163 atoms): 688 s on 16 vCPUs (Intel Xeon).", "HSE06-D3(BJ) single points on 3 structures in our DFT code, with a search for lower electronic states (163 atoms): 111 s on one H100.", "r²SCAN+rVV10 force constants by finite differences in our DFT code, 4 runs (161 to 163 atoms): 1,326 to 3,306 s each on 16 vCPUs (AMD EPYC, Intel Xeon).", "r²SCAN+rVV10 force constants by finite differences in our DFT code (2 atoms): 37 s on 8 vCPUs (AMD EPYC 9755).", "search for the lowest product with the learned potential PET-MAD and D3(BJ) (163 atoms): 316 s on 16 vCPUs (AMD EPYC).", "HSE06-D3(BJ) single point in our DFT code, with a search for lower electronic states (161 atoms): 39 s on one H100.", "ωB97M-V single point in our DFT code, with a search for lower electronic states (161 atoms): 114 s on one H100.", "single points of a molecule or a capped cluster in HSE06-D3(BJ), ωB97M-V, r²SCAN+rVV10, in a triple-zeta basis, in our DFT code, 5 runs (2 to 17 atoms): 4 to 23 s each on 8 vCPUs (AMD EPYC, AMD EPYC 9755).", "CCSD(T) of a molecule or a capped cluster in a triple-zeta basis, with MP2 in a quadruple-zeta one, in our DFT code, 4 runs (15 to 17 atoms): 89 to 129 s each on 16 vCPUs (AMD EPYC, Intel Xeon 6975P-C).", "CCSD(T) of a molecule or a capped cluster in a triple-zeta basis, with MP2 in a quadruple-zeta one, in our DFT code (2 atoms): 3 s on 8 vCPUs (AMD EPYC 9755)."]}